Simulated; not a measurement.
{"title": "On amorphous GaF₃, Hacac hands one acac to one Ga atom, and leaves with one of the surface's halogen atoms", "sort": "barrier of a ligand exchange", "process": "A model of a step in thermal atomic layer etching. Materials and reagents are varied systematically, so this pair needn't be a known or workable etch.", "equation": "F* + Hacac → acac* + HF", "notation": "A star marks what is bound to the surface. Each gas is the one written molecule, though some would condense or form dimers, as those of Al and Ga do strongly. acac is acetylacetonate.", "surface": "amorphous GaF₃. The reacting atom is one of the top Ga atoms, chosen for its low coordination. It starts with 5 F as neighbours, of which 1 F is terminal. Only paths that hand the ligand to that atom were searched.", "series": [{"series": "On fluorides and fluorinated surfaces, Hacac hands one acac to a metal atom, and leaves with one of the surface's halogen atoms", "what_changes": "the surface", "here": "amorphous GaF₃"}, {"series": "On surfaces of GaF₃, Hacac hands one acac to a metal atom, and leaves with one of the surface's halogen atoms", "what_changes": "the face or the site", "here": "amorphous GaF₃"}, {"series": "On amorphous GaF₃, HL hands one L to one Ga atom, and leaves with one of the surface's halogen atoms", "what_changes": "the ligand L", "here": "acac"}], "method": {"slab": "The slab is the lowest of 16 melts that were quenched within about 25 ps by the learned potential PET-MAD with D3(BJ). Both its sides were relaxed in r²SCAN+rVV10 before its lowest atoms were held. For this record DFT relaxed all but the 37 held atoms of the slab's 96 (Ga₂₄F₇₂), in a periodic cell of 11.80 by 11.80 Å at 90° (1.39 nm²) that is 25 Å high.", "dft": "Plane-wave PAW DFT in our DFT code, with a cutoff of 570 eV (around which the plane waves fade out), the Γ point alone, Gaussian smearing of 0.02 eV and a dipole correction. Each gas is one molecule in a box, at the same cutoff. Structures were converged on r²SCAN+rVV10's own forces, to 0.03 eV/Å unless a doubt says otherwise, by our optimiser, in which a learned potential only chooses the next point. Each energy is then a single point with a search for lower electronic states, magnetic ones included. The values in HSE06-D3(BJ), rev-vdW-DF2, RPBE and ωB97M-V are such single points on r²SCAN+rVV10's structures, and not those methods' own minima or saddles. RPBE has no dispersion term, so can put a state that dispersion binds, as it does a large adsorbed molecule, far too high. VASP 6.6.1 repeated r²SCAN+rVV10's single points, with its own PAW datasets and a cutoff of 600 eV.", "search": "Paths were searched with the potential PET-MAD (PET-MAD-S 1.6, learned from r²SCAN without spin), with D3(BJ) added. From 30 choices of reacting atoms it relaxed 224 poses with the bonds half made, tried to climb from 44 of them to saddles, and drove the bonds from 20 other starts, and found 10 paths, repeats included. The choices were of these sorts: H goes to a terminal F of the same Ga atom; H goes to a bridging F of the same Ga atom; H goes to a bridging F that isn't bonded to that Ga atom; H goes to a terminal F that isn't bonded to that Ga atom. 3 of the lowest paths were then tried in DFT. The record gives one that runs downhill from the gas if there is one, and otherwise the lowest, preferring those without side reactions. Each saddle has a negative curvature in DFT, and was followed down on both sides. A lower path, or another reaction altogether, may exist. Any barrier between the gas and the path's start wasn't searched for in DFT. Where a path's products lie above its saddle, it was ranked mostly by their energy in the potential. The potential also searched for deeper bound states, from about 30 starts in which the ligand had already passed. By the potential, none was deep enough for its rise to the products to exceed the path's largest.", "zero_point_terms": "They are harmonic, from the vibrations of 13 atoms at and around the reacting bonds, with all the others held. None is given for a value whose free molecule isn't wholly among those atoms.", "warnings": "The optimiser's points go through the program's interface for dynamics, which can warn of a trajectory's energy whenever the search jumps to an unrelated structure. A real change of electronic state at a given structure shows against its single point, and is then listed as a doubt."}, "known_errors": ["This sort missed our check against the temperatures at which chlorosilanes begin to exchange Cl for F on fluoride powders, which tests only an order. Over 14 cases, the path's highest point over the free reagent in r²SCAN+rVV10 put 16 of 22 like pairs (73%) in the measured order, where the mark was 75% and chance gives 50%. No other reagent or sort of surface was tested. Si(CH₃)₄, which doesn't react, lay above SiCl₄ on 5 of the 5 fluorides that have both values, where the mark was 5 of 6. No single step's measured barrier was found.", "A search with twice the effort and another seed led DFT to a highest saddle or a product over 0.1 eV lower in 8 of 28 repeated cases (by up to 1.19 eV), and to another sort of outcome in 3. On bare oxides alone, it found a lower one in 4 of 7. A finer k-mesh changed 14 cases' energies by 0.003 eV on average (0.4% of their mean size), and by at most 0.01.", "Molecules and crystals passed our check of the changes between like cases, against measured or tabulated enthalpies, which include the vibrations that these energies lack. r²SCAN+rVV10's mean errors, with their shares of the enthalpies' mean size, were 0.17 eV (5%) for 19 sublimations of halides, 0.10 eV (9%) for 13 gaseous dimers and adducts, 0.31 eV (33%) for 9 gas reactions that each exchange two to four F for Cl (half of it from InF₃ alone) and 0.33 eV (35%) for 4 reactions that form gaseous acetylacetonates. In the first two groups its values mostly lie above the enthalpies. On r²SCAN+rVV10's structures the four shares were 4, 8, 50 and 52% in HSE06-D3(BJ); 11, 10, 39 and 46% in rev-vdW-DF2; 43, 42, 41 and 53% in RPBE; 4, 5, 35 and 24% in ωB97M-V.", "Energies are electronic ones, extrapolated to no smearing, with no zero-point, thermal or entropy terms and no spin–orbit coupling. They hold for this slab and coverage, and the slab's size wasn't varied for this case."], "doubts": ["An amorphous surface has many unlike sites, and this is one site of one small model.", "Some of these results are doubtful; see the notes after them."], "reacting_bonds": {"site_and_mechanism": "H goes to a terminal F that isn't bonded to that Ga atom", "bonds_to_form": ["O98–Ga78", "H97–F38"], "bonds_to_break": ["H97–O104"]}, "outcome": "Three saddles were found on the path. The step's largest rise is from the adsorbed complex to the products apart.", "values": [{"quantity": "barrier", "definition": "The energy of saddle 3 less that of the adsorbed complex. It's the path's largest rise from a minimum to a later saddle. The path itself starts 0.16 eV above the latter, and no barrier between those two was calculated. Each method takes its own largest such value, among the sound states that it calculated, so in RPBE it's from intermediate 1 to saddle 3.", "eV": {"r²SCAN+rVV10": 0.86, "HSE06-D3(BJ)": 0.9, "rev-vdW-DF2": 0.87, "RPBE": 0.74, "ωB97M-V": 0.89, "r²SCAN+rVV10 in VASP": 0.86}, "agreement": "The slab's 4 methods with dispersion span 0.04 eV, or 5% of r²SCAN+rVV10's value.", "zero_point_term_to_add_eV": {"r²SCAN+rVV10": -0.07}}, {"quantity": "saddle's energy from the gas", "definition": "The energy of saddle 3 less that of the reactants apart. It's negative where the saddle lies below the gas's level.", "eV": {"r²SCAN+rVV10": -0.72, "HSE06-D3(BJ)": -0.55, "rev-vdW-DF2": -0.51, "RPBE": 0.41, "ωB97M-V": -0.68, "r²SCAN+rVV10 in VASP": -0.72}, "agreement": "The slab's 4 methods with dispersion agree on the sign, and span 0.21 eV, or 29% of r²SCAN+rVV10's value. RPBE, without dispersion, has the opposite sign to r²SCAN+rVV10."}, {"quantity": "reverse barrier", "definition": "The energy of saddle 1 less that of intermediate 1. It's the largest such rise on the way back from the path's end. Another of the path's saddles or minima, which is less sure or has reacted further, would give 0.50 eV in HSE06-D3(BJ) and 0.50 eV in RPBE.", "eV": {"r²SCAN+rVV10": 0.49, "HSE06-D3(BJ)": 0.42, "rev-vdW-DF2": 0.45, "RPBE": 0.29, "ωB97M-V": 0.5, "r²SCAN+rVV10 in VASP": 0.51}, "agreement": "The slab's 4 methods with dispersion span 0.08 eV, or 16% of r²SCAN+rVV10's value.", "zero_point_term_to_add_eV": {"r²SCAN+rVV10": -0.07}}, {"quantity": "largest rise", "definition": "Each method's own largest rise from one state to a later one, between the reactants and the products, among the states that it calculated. In r²SCAN+rVV10 it's from the adsorbed complex to the products apart.", "eV": {"r²SCAN+rVV10": 1.66, "HSE06-D3(BJ)": 1.55, "rev-vdW-DF2": 1.47, "RPBE": 0.89, "ωB97M-V": 1.56, "r²SCAN+rVV10 in VASP": 1.63}, "agreement": "The slab's 4 methods with dispersion span 0.19 eV, or 11% of r²SCAN+rVV10's value.", "zero_point_term_to_add_eV": {"r²SCAN+rVV10": -0.12}}, {"quantity": "adsorption energy", "definition": "The energy of the adsorbed complex less that of the reactants apart. It's negative where the gas binds, before it reacts. Only places near the reacting sites were searched.", "eV": {"r²SCAN+rVV10": -1.58, "HSE06-D3(BJ)": -1.44, "rev-vdW-DF2": -1.38, "RPBE": -0.31, "ωB97M-V": -1.56, "r²SCAN+rVV10 in VASP": -1.59}, "agreement": "The slab's 4 methods with dispersion agree on the sign, and span 0.20 eV, or 13% of r²SCAN+rVV10's value. RPBE, without dispersion, has the same sign as r²SCAN+rVV10."}, {"quantity": "reaction energy", "definition": "The energy of the products apart less that of the reactants apart. It's negative where the step releases energy. The surface after was relaxed from this path's end, and may not be in its lowest form.", "eV": {"r²SCAN+rVV10": 0.08, "HSE06-D3(BJ)": 0.11, "rev-vdW-DF2": 0.09, "RPBE": 0.56, "ωB97M-V": -0.01, "r²SCAN+rVV10 in VASP": 0.05}, "agreement": "The slab's 4 methods with dispersion lie on both sides of zero, and span 0.12 eV. RPBE, without dispersion, has the same sign as r²SCAN+rVV10."}, {"quantity": "reaction energy before anything leaves, with further reactions", "definition": "The energy of the path's end less that of the reactants apart. It isn't that of the equation as written, since other bonds have changed too (in the path's end, F26–H97 formed).", "eV": {"r²SCAN+rVV10": -1.2, "HSE06-D3(BJ)": -1.04, "rev-vdW-DF2": -0.92, "RPBE": -0.09, "ωB97M-V": -1.1, "r²SCAN+rVV10 in VASP": -1.2}, "agreement": "The slab's 4 methods with dispersion agree on the sign, and span 0.28 eV, or 23% of r²SCAN+rVV10's value. RPBE, without dispersion, has the same sign as r²SCAN+rVV10."}, {"quantity": "desorption energy of what leaves, with further reactions", "definition": "The energy of the products apart less that of the path's end. It includes the surface's relaxation afterwards, and no barrier to it was searched for. It isn't that of the equation as written, since other bonds have changed too (in the path's end, F26–H97 formed).", "eV": {"r²SCAN+rVV10": 1.28, "HSE06-D3(BJ)": 1.15, "rev-vdW-DF2": 1.01, "RPBE": 0.65, "ωB97M-V": 1.09, "r²SCAN+rVV10 in VASP": 1.24}, "agreement": "The slab's 4 methods with dispersion agree on the sign, and span 0.27 eV, or 21% of r²SCAN+rVV10's value. RPBE, without dispersion, has the same sign as r²SCAN+rVV10.", "zero_point_term_to_add_eV": {"r²SCAN+rVV10": -0.06}}, {"quantity": "reaction energy once the surface has settled", "definition": "The same equation's energy, with the surface after in the lowest form that a separate search found for the ligand on that atom. It was relaxed by DFT, at a cutoff of 570 eV throughout, and no path to it was calculated. This record's doubts don't cover that form.", "eV": {"r²SCAN+rVV10": -0.98, "rev-vdW-DF2": -0.84, "RPBE": -0.29, "HSE06-D3(BJ)": -0.95, "ωB97M-V": -1.04}, "agreement": "The slab's 4 methods with dispersion agree on the sign, and span 0.20 eV, or 20% of r²SCAN+rVV10's value. RPBE, without dispersion, has the same sign as r²SCAN+rVV10."}], "rate_constants": {"about": "log₁₀ of rates in s⁻¹ over one saddle at one site, by harmonic transition-state theory. Each takes its method's energies, and r²SCAN+rVV10's quantum vibrations of the atoms that the zero-point terms cover, with those under 50 cm⁻¹ raised to that. The spread is that of the methods with dispersion. It isn't the whole error, since tunnelling, other paths, anharmonic motion and the other atoms' entropy are left out. None is given where a barrier is too low for the theory, or from a molecule that the method binds by under 3kT. They haven't been checked against measurements, and aren't rates of growth or etching.", "tables": [{"of": "From the adsorbed complex over saddle 3. The molecule can desorb instead, so this doesn't rank gases by how readily they react. The products lie above this saddle, so the whole step can be far slower.", "rates": [{"celsius": 150, "log10_per_second": {"r²SCAN+rVV10": 3.3, "HSE06-D3(BJ)": 2.8, "rev-vdW-DF2": 3.1, "RPBE": 4.9, "ωB97M-V": 2.9}, "spread_in_decades": 0.5}, {"celsius": 250, "log10_per_second": {"r²SCAN+rVV10": 5.1, "HSE06-D3(BJ)": 4.7, "rev-vdW-DF2": 4.9, "RPBE": 6.5, "ωB97M-V": 4.8}, "spread_in_decades": 0.4}, {"celsius": 350, "log10_per_second": {"r²SCAN+rVV10": 6.3, "HSE06-D3(BJ)": 6.0, "rev-vdW-DF2": 6.2, "RPBE": 7.5, "ωB97M-V": 6.1}, "spread_in_decades": 0.3}]}, {"of": "Backwards from intermediate 1 over saddle 1. The molecule can desorb instead, so this doesn't rank gases by how readily they react.", "rates": [{"celsius": 150, "log10_per_second": {"r²SCAN+rVV10": 8.0, "HSE06-D3(BJ)": 8.9, "rev-vdW-DF2": 8.5, "RPBE": 10.4, "ωB97M-V": 7.9}, "spread_in_decades": 1.0}, {"celsius": 250, "log10_per_second": {"r²SCAN+rVV10": 9.1, "HSE06-D3(BJ)": 9.8, "rev-vdW-DF2": 9.4, "RPBE": 11.0, "ωB97M-V": 8.9}, "spread_in_decades": 0.9}, {"celsius": 350, "log10_per_second": {"r²SCAN+rVV10": 9.8, "HSE06-D3(BJ)": 10.4, "rev-vdW-DF2": 10.1, "RPBE": 11.4, "ωB97M-V": 9.7}, "spread_in_decades": 0.7}]}]}, "states": {"about": "All of these are r²SCAN+rVV10's, unless a key names another method. An atom's number is its place in the cell, and a bonded neighbour is any atom within about 1.3 times the sum of the covalent radii, which at a saddle can be a mere contact. Energies count from the surface before the step, with any arriving gas far away. An imaginary wavenumber is from DFT's curvature along a direction that the optimiser's model gave, so its size is a lower limit. Stiff vibrations are the harmonic ones above 1300 cm⁻¹, of the atoms around the reacting bonds alone. A slab's gap and edges are those of the whole thin slab at its k-points, surface states and underside included, so they aren't the material's own. Where a molecule has no bound empty level, its LUMO is a state of its box. The dipole is the whole cell's, and is positive where its positive end is on top.", "in_order": [{"state": "the surface before the step", "is": "a minimum", "bonded_neighbours_Å": {"F38": "Ga95 1.74", "Ga78": "F61 1.71, F7 1.83, F3 1.85, F26 1.97, F21 2.09"}, "bader_charges_e": {"F38": -0.72, "Ga78": 2.18}, "gap_eV": {"r²SCAN+rVV10": 4.3, "HSE06-D3(BJ)": 5.83}, "band_edges_from_the_vacuum_eV": {"r²SCAN+rVV10": {"highest_filled": -9.67, "lowest_empty": -5.37}, "HSE06-D3(BJ)": {"highest_filled": -10.86, "lowest_empty": -5.03}}, "dipole_e_Å": -0.21}, {"state": "the arriving gas", "is": "a molecule of C₅H₈O₂", "lengths_Å": {"H97–O104": 1.03}, "stiff_vibrations_per_cm": [1336, 1555, 1634, 2609], "bonded_neighbours_Å": {"H97": "O104 1.03", "O98": "C99 1.25", "O104": "H97 1.03, C102 1.31"}, "bader_charges_e": {"H97": 0.64, "O98": -1.2, "O104": -1.2}, "homo_lumo_gap_eV": {"r²SCAN+rVV10": 4.08, "HSE06-D3(BJ)": 4.96}}, {"state": "the adsorbed complex", "is": "a minimum off the path, the lowest that was found with the gas whole, which may lie at another site", "energy_eV": -1.58, "lengths_Å": {"H97–O104": 0.99, "O98–Ga78": 1.95, "C99–Ga78": 3.02}, "stiff_vibrations_per_cm": [1358, 1498, 1515, 3290], "bonded_neighbours_Å": {"Ga78": "F61 1.74, F7 1.90, F3 1.95, F26 2.06, F21 2.13, O98 1.95", "H97": "O104 0.99", "O98": "C99 1.29, Ga78 1.95", "C99": "O98 1.29, C101 1.40, C100 1.49", "O104": "H97 0.99, C102 1.31"}, "bader_charges_e": {"Ga78": 2.18, "H97": 0.65, "O98": -1.24, "C99": 0.78, "O104": -1.17, "sum over the atoms from the gas": 0.16}, "gap_eV": {"r²SCAN+rVV10": 2.83, "HSE06-D3(BJ)": 3.71}, "dipole_e_Å": 0.3}, {"state": "the path's start", "is": "a minimum", "energy_eV": -1.41, "lengths_Å": {"O98–Ga78": 1.94, "H97–F38": 1.98, "H97–O104": 0.98}, "other_bonds_since_the_reactants": "F21–Ga78 parted"}, {"state": "saddle 1", "is": "a saddle", "energy_eV": -0.98, "lengths_Å": {"O98–Ga78": 1.9, "H97–F38": 1.54, "H97–O104": 0.99}, "angles_deg": {"O104–H97–F38": 165}, "imaginary_wavenumber_per_cm": 436, "stiff_vibrations_per_cm": [1403, 1533, 3181], "bonded_neighbours_Å": {"F38": "Ga95 1.78", "Ga78": "F61 1.74, F26 1.90, F3 1.93, F7 1.94, O98 1.90", "H97": "O104 0.99", "O98": "C99 1.27, Ga78 1.90", "O104": "H97 0.99, C102 1.31"}, "bader_charges_e": {"F38": -0.75, "Ga78": 2.16, "H97": 0.7, "O98": -1.21, "O104": -1.25}, "gap_eV": {"r²SCAN+rVV10": 2.88, "HSE06-D3(BJ)": 3.78}, "dipole_e_Å": 0.76, "other_bonds_since_the_reactants": "F21–Ga78 parted"}, {"state": "intermediate 1", "is": "a minimum", "energy_eV": -1.47, "lengths_Å": {"O98–Ga78": 1.87, "H97–F38": 1.58, "H97–O104": 1.0}, "stiff_vibrations_per_cm": [1379, 1448, 1547, 3184], "bonded_neighbours_Å": {"F38": "Ga95 1.79", "Ga78": "F61 1.75, F7 1.93, F3 1.95, F26 2.04, F21 2.27, O98 1.87", "H97": "O104 1.00", "O98": "C99 1.28, Ga78 1.87", "O104": "H97 1.00, C102 1.30"}, "bader_charges_e": {"F38": -0.75, "Ga78": 2.19, "H97": 0.67, "O98": -1.25, "O104": -1.19}, "gap_eV": {"r²SCAN+rVV10": 2.87, "HSE06-D3(BJ)": 3.74}, "dipole_e_Å": 0.92}, {"state": "saddle 2", "is": "a saddle", "energy_eV": -1.4, "lengths_Å": {"O98–Ga78": 1.9, "H97–F38": 1.59, "H97–O104": 1.0}, "angles_deg": {"O104–H97–F38": 177}, "imaginary_wavenumber_per_cm": 33, "stiff_vibrations_per_cm": [1366, 1486, 1563, 3107], "bonded_neighbours_Å": {"F38": "Ga95 1.80", "Ga78": "F61 1.75, F3 1.94, F7 1.95, F26 1.96, O98 1.90", "H97": "O104 1.00", "O98": "C99 1.27, Ga78 1.90", "O104": "H97 1.00, C102 1.32"}, "bader_charges_e": {"F38": -0.75, "Ga78": 2.18, "H97": 0.68, "O98": -1.22, "O104": -1.22}, "gap_eV": {"r²SCAN+rVV10": 3.1, "HSE06-D3(BJ)": 3.99}, "dipole_e_Å": 1.01, "other_bonds_since_the_reactants": "F21–Ga78 parted"}, {"state": "intermediate 2", "is": "a minimum", "energy_eV": -1.44, "lengths_Å": {"O98–Ga78": 1.91, "H97–F38": 1.59, "H97–O104": 1.01}, "other_bonds_since_the_reactants": "Ga78–O104 formed, and F21–Ga78 parted"}, {"state": "saddle 3", "is": "a saddle", "energy_eV": -0.72, "lengths_Å": {"O98–Ga78": 1.88, "H97–F38": 0.98, "H97–O104": 2.04}, "angles_deg": {"O104–H97–F38": 133}, "imaginary_wavenumber_per_cm": 183, "stiff_vibrations_per_cm": [1375, 1541, 2966], "bonded_neighbours_Å": {"F38": "H97 0.98, Ga95 1.98", "Ga78": "F61 1.76, F7 2.01, F3 2.11, F26 2.22, O98 1.88, O104 1.91", "H97": "F38 0.98", "O98": "C99 1.28, Ga78 1.88", "O104": "C102 1.30, Ga78 1.91"}, "bader_charges_e": {"F38": -0.75, "Ga78": 2.13, "H97": 0.78, "O98": -1.2, "O104": -1.23}, "gap_eV": {"r²SCAN+rVV10": 2.26, "HSE06-D3(BJ)": 3.13}, "dipole_e_Å": 0.59, "other_bonds_since_the_reactants": "F21–Ga78 parted"}, {"state": "the path's end", "is": "a minimum", "energy_eV": -1.2, "lengths_Å": {"O98–Ga78": 1.91, "H97–F38": 1.21, "H97–O104": 3.03}, "stiff_vibrations_per_cm": [1319, 1396, 1553, 1716], "bonded_neighbours_Å": {"F38": "H97 1.21, Ga95 1.85", "Ga78": "F61 1.75, F21 1.97, F3 2.10, F7 2.14, O104 1.89, O98 1.91", "H97": "F26 1.08, F38 1.21", "O98": "C99 1.28, Ga78 1.91", "O104": "C102 1.28, Ga78 1.89"}, "bader_charges_e": {"F38": -0.73, "Ga78": 2.15, "H97": 0.74, "O98": -1.23, "O104": -1.22}, "gap_eV": {"r²SCAN+rVV10": 2.13, "HSE06-D3(BJ)": 2.99}, "dipole_e_Å": 0.61, "other_bonds_since_the_reactants": "F26–H97 and Ga78–O104 formed, and F26–Ga78 parted"}, {"state": "the surface after the step", "is": "a minimum", "lengths_Å": {"O98–Ga78": 1.9}, "stiff_vibrations_per_cm": [1395, 1551], "bonded_neighbours_Å": {"Ga78": "F61 1.76, F7 2.03, F21 2.04, F3 2.10, O98 1.90, O104 1.91", "O98": "C99 1.28, Ga78 1.90", "O104": "C102 1.29, Ga78 1.91"}, "bader_charges_e": {"Ga78": 2.14, "O98": -1.22, "O104": -1.22}, "gap_eV": {"r²SCAN+rVV10": 2.11, "HSE06-D3(BJ)": 2.98}, "band_edges_from_the_vacuum_eV": {"r²SCAN+rVV10": {"highest_filled": -6.37, "lowest_empty": -4.26}, "HSE06-D3(BJ)": {"highest_filled": -6.87, "lowest_empty": -3.89}}, "dipole_e_Å": 0.66, "other_bonds_since_the_reactants": "F26–Ga95 and Ga78–O104 formed, and F26–Ga78 parted"}, {"state": "the leaving gas", "is": "a molecule of HF", "lengths_Å": {"H97–F38": 0.92}, "stiff_vibrations_per_cm": [4093], "bonded_neighbours_Å": {"F38": "H97 0.92", "H97": "F38 0.92"}, "bader_charges_e": {"F38": -0.72, "H97": 0.72}, "homo_lumo_gap_eV": {"r²SCAN+rVV10": 9.74, "HSE06-D3(BJ)": 10.74}}]}, "structures": {"about": "Positions in Å of the reacting groups and the atoms that hold them, with the vacuum along +z. The minima and saddles are r²SCAN+rVV10's. The slab is periodic in its plane, so two bonded atoms may be printed a cell apart.", "the path's start": "F3 10.76 1.23 14.30; F7 8.50 1.09 12.88; F21 9.58 -1.23 14.39; F26 8.44 3.53 13.96; F38 10.00 5.78 14.50; F61 7.72 1.04 15.48; Ga78 8.97 1.84 14.59; Ga95 10.13 6.22 12.81; H97 10.62 4.68 16.03; O98 9.86 2.84 16.00; C99 10.48 2.27 16.97; C100 10.17 0.85 17.31; C101 11.43 2.97 17.71; C102 11.81 4.29 17.49; C103 12.90 4.93 18.26; O104 11.28 5.09 16.62; H105 10.74 0.51 18.17; H106 10.38 0.19 16.46; H107 9.10 0.76 17.50; H108 11.94 2.44 18.50; H109 13.71 5.17 17.57; H110 13.28 4.29 19.05; H111 12.55 5.88 18.67", "saddle 1": "F3 10.73 1.25 14.29; F7 8.50 1.05 12.85; F21 9.60 -1.22 14.38; F26 8.44 3.44 14.01; F38 10.20 5.85 14.54; F61 7.59 0.84 15.38; Ga78 8.89 1.70 14.63; Ga95 10.18 6.23 12.80; H97 10.55 5.29 15.93; O98 9.66 2.63 16.10; C99 10.48 2.15 16.96; C100 10.42 0.70 17.29; C101 11.45 2.98 17.57; C102 11.55 4.35 17.40; C103 12.73 5.10 17.89; O104 10.57 5.07 16.90; H105 11.13 0.42 18.06; H106 10.61 0.10 16.40; H107 9.41 0.46 17.61; H108 12.20 2.49 18.17; H109 13.22 5.55 17.02; H110 13.44 4.48 18.43; H111 12.39 5.93 18.52", "saddle 2": "F3 10.71 1.42 14.27; F7 8.49 0.96 12.85; F21 9.54 -1.18 14.37; F26 8.50 3.38 13.95; F38 10.18 5.77 14.57; F61 7.14 1.35 15.11; Ga78 8.82 1.59 14.67; Ga95 10.18 6.22 12.83; H97 10.08 4.40 15.38; O98 9.36 0.91 16.36; C99 10.34 0.99 17.15; C100 10.63 -0.25 17.93; C101 11.15 2.13 17.36; C102 10.99 3.36 16.74; C103 11.85 4.52 17.04; O104 10.04 3.52 15.86; H105 11.33 -0.08 18.75; H106 11.05 -0.99 17.24; H107 9.69 -0.66 18.30; H108 11.94 2.05 18.08; H109 12.37 4.84 16.14; H110 12.58 4.29 17.82; H111 11.23 5.36 17.36", "saddle 3": "F3 10.71 1.27 14.33; F7 8.39 1.09 13.10; F21 9.47 -1.44 14.42; F26 8.49 3.69 13.90; F38 9.94 5.57 14.54; F61 7.05 1.97 15.30; Ga78 8.76 1.76 14.96; Ga95 10.09 6.21 12.68; H97 9.52 4.69 14.60; O98 9.09 0.43 16.25; C99 10.07 0.46 17.07; C100 10.34 -0.83 17.77; C101 10.85 1.60 17.33; C102 10.66 2.85 16.76; C103 11.53 4.00 17.13; O104 9.75 3.12 15.88; H105 11.12 -0.74 18.52; H106 10.64 -1.56 17.01; H107 9.42 -1.20 18.22; H108 11.65 1.50 18.06; H109 12.11 4.30 16.26; H110 12.20 3.76 17.95; H111 10.90 4.85 17.41", "the path's end": "F3 10.82 0.93 14.44; F7 8.49 0.99 13.02; F21 9.34 -1.30 14.19; F26 8.27 3.99 14.15; F38 9.78 5.68 14.43; F61 7.16 0.04 15.13; Ga78 8.87 0.42 15.05; Ga95 10.04 6.25 12.68; H97 8.99 4.77 14.36; O98 9.71 -0.46 16.53; C99 10.40 0.14 17.42; C100 11.18 -0.77 18.32; C101 10.45 1.52 17.59; C102 9.72 2.43 16.83; C103 9.82 3.90 17.12; O104 8.95 2.13 15.84; H105 11.69 -0.22 19.11; H106 11.91 -1.32 17.72; H107 10.50 -1.51 18.75; H108 11.07 1.92 18.38; H109 10.54 4.35 16.43; H110 10.17 4.08 18.14; H111 8.86 4.37 16.96"}, "notes_on_the_results": {"doubts": ["By the path's end, F26–H97 formed too. The equation doesn't show that, and the energies include it.", "The potential also found a route to the products apart with no saddle, whose top it puts at -1.0 eV, so the gas may be able to leave without crossing this one.", "This path leaves the surface 1.06 eV above its lowest form, so its reaction energy, and any rise to its products, overstate what the exchange has to cost."]}, "run_times": ["search for a molecule's low forms with the learned potential OrbMol-v2, 2 runs (2 to 15 atoms): 16 to 105 s each on 8 vCPUs (AMD EPYC).", "search for the step's paths with the learned potential PET-MAD and D3(BJ) (111 atoms): 4,525 s on 16 vCPUs (Intel Xeon).", "r²SCAN+rVV10 relaxation in our DFT code, with the learned potential PET-MAD choosing the steps, 10 runs (96 to 111 atoms): 39 to 853 s each on 16 vCPUs (AMD EPYC, Intel Xeon).", "r²SCAN+rVV10 single point in our DFT code, with a search for lower electronic states, 17 runs (96 to 111 atoms): 68 to 190 s each on 16 vCPUs (AMD EPYC, Intel Xeon, Intel Xeon 6975P-C).", "r²SCAN+rVV10 relaxation of a molecule in our DFT code, with the learned potential PET-MAD choosing the steps, 3 runs (2 to 15 atoms): 15 to 29 s each on 8 vCPUs (AMD EPYC, Intel Xeon).", "r²SCAN+rVV10 single point of a molecule in our DFT code, with a search for lower electronic states, 5 runs (2 to 15 atoms): 14 to 48 s each on 8 vCPUs (AMD EPYC, Intel Xeon).", "r²SCAN+rVV10 search for saddles and their ends in our DFT code, with the learned potential PET-MAD choosing the steps (111 atoms): 6,566 s on 16 vCPUs (Intel Xeon).", "rev-vdW-DF2 single point of a molecule in our DFT code, with a search for lower electronic states, 4 runs (2 to 15 atoms): 14 to 31 s each on 8 vCPUs (AMD EPYC).", "RPBE single point of a molecule in our DFT code, with a search for lower electronic states, 4 runs (2 to 15 atoms): 8 to 18 s each on 8 vCPUs (AMD EPYC).", "HSE06-D3(BJ) single point of a molecule in our DFT code, with a search for lower electronic states, 3 runs (2 to 15 atoms): 13 to 35 s each on 8 vCPUs (AMD EPYC).", "ωB97M-V single point of a molecule in our DFT code, with a search for lower electronic states, 3 runs (2 to 15 atoms): 36 to 111 s each on 8 vCPUs (AMD EPYC).", "rev-vdW-DF2 single point in our DFT code, with a search for lower electronic states, 4 runs (96 to 111 atoms): 26 to 152 s each on 16 vCPUs (AMD EPYC, Intel Xeon).", "RPBE single point in our DFT code, with a search for lower electronic states, 4 runs (96 to 111 atoms): 28 to 78 s each on 16 vCPUs (AMD EPYC, Intel Xeon).", "HSE06-D3(BJ) single point in our DFT code, with a search for lower electronic states, 4 runs (96 to 111 atoms): 14 to 29 s each on one H100.", "ωB97M-V single point in our DFT code, with a search for lower electronic states, 4 runs (96 to 111 atoms): 25 to 46 s each on one H100.", "rev-vdW-DF2 single points on 6 structures in our DFT code, with a search for lower electronic states (111 atoms): 734 s on 16 vCPUs (Intel Xeon).", "RPBE single points on 6 structures in our DFT code, with a search for lower electronic states (111 atoms): 527 s on 16 vCPUs (Intel Xeon).", "HSE06-D3(BJ) single points on 6 structures in our DFT code, with a search for lower electronic states (111 atoms): 114 s on one H100.", "ωB97M-V single points on 6 structures in our DFT code, with a search for lower electronic states (111 atoms): 186 s on one H100.", "r²SCAN+rVV10 force constants by finite differences in our DFT code, 8 runs (96 to 111 atoms): 548 to 2,128 s each on 16 vCPUs (AMD EPYC, AMD EPYC 9755, Intel Xeon).", "r²SCAN+rVV10 force constants by finite differences in our DFT code, 2 runs (2 to 15 atoms): 41 to 205 s each on 8 vCPUs (AMD EPYC).", "search for bound states with the learned potential PET-MAD and D3(BJ) (111 atoms): 391 s on 16 vCPUs (AMD EPYC).", "search for low forms with the learned potential PET-MAD and D3(BJ) (109 atoms): 1,612 s on 16 vCPUs (AMD EPYC).", "r²SCAN+rVV10 relaxation of a molecule in our DFT code, with the learned potential OrbMol-v2 choosing the steps, 2 runs (2 to 15 atoms): 12 to 28 s each on 16 vCPUs (AMD EPYC).", "HSE06-D3(BJ) single point of a molecule in our DFT code, with a search for lower electronic states (15 atoms): 13 s on one H200.", "ωB97M-V single point of a molecule in our DFT code, with a search for lower electronic states (15 atoms): 21 s on one H200."]}